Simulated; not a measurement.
{"formula": "CrIrO4", "space_group": "P2/c", "property": "plasma frequency and Fermi velocity", "method": {"name": "r²SCAN+U (U = 1 eV on Cr)", "program": "The DFT code and BoltzTraP2 26.3.1", "known_error": "In our tests on 28 metals, its plasma frequencies missed the measured ones by 13% in the median and were mostly too high, most of all in the magnets Fe and FeSn, at 1.7 and 2.6 times the measured."}, "notes": ["BoltzTraP2 interpolated the bands from 477 irreducible k-points. The sums over the Fermi surface are at 300 K, without spin–orbit coupling. The plasma frequency is Drude's, unscreened. All electrons are taken to have one mean free path λ, which isn't calculated. Correlations that make electrons heavier are left out.", "These figures depend on the U, and this method can leave a real Mott insulator metallic.", "These are the figures of the magnetic order that is given, and can change much with that order.", "The remaining notes are on the crystal's structure and ground state.", "The magnetic orders were compared without spin–orbit coupling, which is strong on Ir, and can change which is lowest.", "r²SCAN+U can choose the wrong magnetic order, or give one to a crystal that really has none."], "caution": "The crystal's structure or ground state is in some doubt; see the notes after the results.", "structure": {"cell": {"a": 4.32, "b": 5.537, "c": 5.065, "beta": 90.78}, "sites": [["Cr", "2e", 0, 0.1392, 0.25], ["Ir", "2f", 0.5, 0.6472, 0.25], ["O", "4g", 0.2328, 0.1138, 0.581], ["O", "4g", 0.2626, 0.382, 0.0807]], "relaxed_in": "r²SCAN+U (U = 1 eV on Cr)", "starting_structure": "a calculated one from the Open Quantum Materials Database"}, "values": {"plasma_frequency_eV": 1.57, "rms_fermi_velocity_1e5_m_per_s": 1.72, "resistivity_times_mean_free_path_1e-16_ohm_m2": 36.9, "lowest_plasma_frequency_eV": 1.36, "highest_plasma_frequency_eV": 1.88, "resistivity_times_mean_free_path_along_best_axis_1e-16_ohm_m2": 27.2, "resistivity_times_mean_free_path_along_worst_axis_1e-16_ohm_m2": 45.6, "spin_polarisation_of_current_percent": 85}, "ground_state": {"method": "r²SCAN+U", "program": "dft", "energy_above_hull_meV_per_atom": 63, "magnetic_order": "ferrimagnetic"}, "notes_on_the_results": {"notes": ["The plasma frequency is 1.88 eV along a, 1.42 along c and 1.36 along b, with a root mean square of 1.57.", "The resistivity times λ is 27.2 × 10⁻¹⁶ Ω m² along a, 44.1 normal to the ab plane and 45.6 along b, with a harmonic mean of 36.9.", "The mean plasma frequency is 1.51 eV for the majority spin and 0.43 eV for the minority spin, which add in squares. In these sums the two spins have 0.30 and 0.03 states per eV and atom, with root-mean-square velocities of 1.73 and 1.59 × 10⁵ m/s. With one relaxation time, the current's spin polarisation is 85%, in favour of the majority spin.", "The remaining notes are on the crystal's structure and ground state.", "The crystal's relaxation began in space group P-1 with 12 atoms in the primitive cell, and ended within 0.03 Å of the higher symmetry of space group P2/c.", "The crystal lies 63 meV per atom above another structure of this formula, one from the Materials Project in space group Cmmm.", "The crystal comes out as a metal with its U, which suits insulators: a U favours moments, and an order of charges or orbitals that would open a gap can be missed.", "Spin–orbit coupling takes the ground state's density of states at the Fermi level from 0.33 to 0.40 per eV per atom."]}, "run_times": {"this_property": ["r²SCAN+U single point with band energies, 3 runs (12 atoms, 720 k-points, spin-polarised): from 33 s (bands at 477 k-points) to 48 s (bands at 176 k-points) on 16 vCPUs (Intel Xeon), summing to 2.1 min.", "BoltzTraP2, band interpolation and Boltzmann transport, 2 runs (12 atoms, 8 bands): 3 s (176 irreducible k-points) and 4 s (477 irreducible k-points) on 4 vCPUs (AMD EPYC).", "Together these used 34 vCPU-minutes."]}}